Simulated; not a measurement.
{"formula": "BaMoOF4", "space_group": "Pbcm", "property": "infrared spectrum", "method": {"name": "r²SCAN+U (U = 2.7 eV on Mo), from the harmonic vibrations at Γ and the Born charges, with those charges from Berry phases, and with the electronic permittivity in HSE06", "program": "dft", "known_error": "In our tests of r²SCAN on 200 measured infrared and Raman lines of 41 crystals, half of the frequencies were within 1.6% and nine in ten within 7%, soft ones worst, but no intensity was compared with a measurement; none of those tests was on a magnet."}, "notes": ["In our tests HSE06's electronic permittivity was 5% below the measured one in MnO, and 7 to 25% below PBEsol+U's in four oxides.", "By symmetry, the optical modes are 12Ag + 13B1g + 9B2g + 8B3g, seen in Raman spectra alone; 8B1u + 12B2u + 11B3u, seen in infrared spectra alone; and 8Au, seen in neither.", "Only a few kinds of bond are examined in naming a mode's motion, so it may also stretch others.", "The lines are at their harmonic, transverse frequencies. Stability away from Γ wasn't calculated. Intensities are areas, averaged over directions and for a mole of the formula as it's written. A relative one has the largest as 100, and is null where symmetry forbids the line. Brackets give the direction of the field that is absorbed. Only the main shares of the kinetic energy are given.", "The remaining notes are on the crystal's structure and ground state.", "The gap in r²SCAN+U may be too narrow, but a U on Mo or W can also open a gap in a crystal that is really a metal.", "r²SCAN+U can choose the wrong magnetic order, or give one to a crystal that really has none."], "caution": "The crystal's structure or ground state is in some doubt; see the notes after the results.", "values": {"infrared_active_lines": 31, "strongest_line_cm-1": 651, "its_intensity_km_per_mol": 724, "total_intensity_km_per_mol": 2673, "highest_polar_longitudinal_frequency_cm-1": 701, "lines": [{"frequency_cm-1": 39, "symmetry": "Ag", "relative_intensity": null, "raman_active": true, "kinetic_energy": "Ba 39%, Mo 33%, F 23%"}, {"frequency_cm-1": 42, "symmetry": "B2g", "relative_intensity": null, "raman_active": true, "kinetic_energy": "F 49%, Mo 35%"}, {"frequency_cm-1": 54, "symmetry": "Au", "relative_intensity": null, "raman_active": false, "kinetic_energy": "Ba 90%"}, {"frequency_cm-1": 56, "symmetry": "B2g", "relative_intensity": null, "raman_active": true, "kinetic_energy": "Ba 48%, F 47%"}, {"frequency_cm-1": 60, "symmetry": "B2u (∥ b)", "relative_intensity": 1, "raman_active": false, "kinetic_energy": "Ba 66%, F 22%"}, {"frequency_cm-1": 60, "symmetry": "B1u (∥ c)", "relative_intensity": 4, "raman_active": false, "kinetic_energy": "F 43%, Ba 34%"}, {"frequency_cm-1": 68, "symmetry": "B3g", "relative_intensity": null, "raman_active": true, "kinetic_energy": "Ba 64%, F 36%"}, {"frequency_cm-1": 71, "symmetry": "B1g", "relative_intensity": null, "raman_active": true, "kinetic_energy": "Ba 46%, F 30%, Mo 20%"}, {"frequency_cm-1": 78, "symmetry": "B1u (∥ c)", "relative_intensity": 5, "raman_active": false, "kinetic_energy": "F 83%"}, {"frequency_cm-1": 82, "symmetry": "Ag", "relative_intensity": null, "raman_active": true, "kinetic_energy": "Ba 72%, F 19%"}, {"frequency_cm-1": 88, "symmetry": "Au", "relative_intensity": null, "raman_active": false, "kinetic_energy": "F 81%"}, {"frequency_cm-1": 91, "symmetry": "B3g", "relative_intensity": null, "raman_active": true, "kinetic_energy": "F 61%, Ba 33%"}, {"frequency_cm-1": 93, "symmetry": "B3u (∥ a)", "relative_intensity": 9, "raman_active": false, "kinetic_energy": "Ba 59%, Mo 18%, F 17%"}, {"frequency_cm-1": 95, "symmetry": "B1g", "relative_intensity": null, "raman_active": true, "kinetic_energy": "Ba 81%"}, {"frequency_cm-1": 95, "symmetry": "B2g", "relative_intensity": null, "raman_active": true, "kinetic_energy": "F 78%"}, {"frequency_cm-1": 98, "symmetry": "B2g", "relative_intensity": null, "raman_active": true, "kinetic_energy": "F 42%, Ba 41%"}, {"frequency_cm-1": 98, "symmetry": "B2u (∥ b)", "relative_intensity": 4, "raman_active": false, "kinetic_energy": "Ba 47%, F 34%, Mo 17%"}, {"frequency_cm-1": 101, "symmetry": "B1g", "relative_intensity": null, "raman_active": true, "kinetic_energy": "Ba 53%, F 35%"}, {"frequency_cm-1": 104, "symmetry": "B1u (∥ c)", "relative_intensity": 6, "raman_active": false, "kinetic_energy": "F 67%, Ba 20%"}, {"frequency_cm-1": 105, "symmetry": "Ag", "relative_intensity": null, "raman_active": true, "kinetic_energy": "Ba 62%, F 20%"}, {"frequency_cm-1": 109, "symmetry": "B3u (∥ a)", "relative_intensity": 1, "raman_active": false, "kinetic_energy": "Ba 73%, F 25%"}, {"frequency_cm-1": 121, "symmetry": "B3g", "relative_intensity": null, "raman_active": true, "kinetic_energy": "F 74%"}, {"frequency_cm-1": 125, "symmetry": "B1g", "relative_intensity": null, "raman_active": true, "kinetic_energy": "Mo 52%, F 28%"}, {"frequency_cm-1": 130, "symmetry": "B2u (∥ b)", "relative_intensity": 14, "raman_active": false, "kinetic_energy": "Ba 40%, Mo 30%, F 26%"}, {"frequency_cm-1": 134, "symmetry": "Au", "relative_intensity": null, "raman_active": false, "kinetic_energy": "F 87%"}, {"frequency_cm-1": 144, "symmetry": "Ag", "relative_intensity": null, "raman_active": true, "kinetic_energy": "F 83%"}, {"frequency_cm-1": 151, "symmetry": "B1g", "relative_intensity": null, "raman_active": true, "kinetic_energy": "F 72%, Mo 25%"}, {"frequency_cm-1": 152, "symmetry": "B3u (∥ a)", "relative_intensity": 6, "raman_active": false, "kinetic_energy": "F 81%"}, {"frequency_cm-1": 158, "symmetry": "B2g", "relative_intensity": null, "raman_active": true, "kinetic_energy": "F 73%, O 19%"}, {"frequency_cm-1": 159, "symmetry": "B2u (∥ b)", "relative_intensity": 1, "raman_active": false, "kinetic_energy": "F 83%"}, {"frequency_cm-1": 171, "symmetry": "B1u (∥ c)", "relative_intensity": 4, "raman_active": false, "kinetic_energy": "F 78%, O 17%"}, {"frequency_cm-1": 174, "symmetry": "B3u (∥ a)", "relative_intensity": 0, "raman_active": false, "kinetic_energy": "F 80%, Mo 18%"}, {"frequency_cm-1": 175, "symmetry": "Ag", "relative_intensity": null, "raman_active": true, "kinetic_energy": "F 69%, Mo 21%"}, {"frequency_cm-1": 183, "symmetry": "Au", "relative_intensity": null, "raman_active": false, "kinetic_energy": "F 56%, O 26%, Mo 18%"}, {"frequency_cm-1": 183, "symmetry": "B3g", "relative_intensity": null, "raman_active": true, "kinetic_energy": "F 61%, O 23%, Mo 15%"}, {"frequency_cm-1": 198, "symmetry": "B2u (∥ b)", "relative_intensity": 0, "raman_active": false, "kinetic_energy": "F 89%"}, {"frequency_cm-1": 209, "symmetry": "Ag", "relative_intensity": null, "raman_active": true, "kinetic_energy": "F 67%, Mo 29%"}, {"frequency_cm-1": 213, "symmetry": "B1g", "relative_intensity": null, "raman_active": true, "kinetic_energy": "F 78%"}, {"frequency_cm-1": 218, "symmetry": "Au", "relative_intensity": null, "raman_active": false, "kinetic_energy": "F 86%"}, {"frequency_cm-1": 219, "symmetry": "B3u (∥ a)", "relative_intensity": 0, "raman_active": false, "kinetic_energy": "F 49%, Mo 39%"}, {"frequency_cm-1": 228, "symmetry": "B1u (∥ c)", "relative_intensity": 1, "raman_active": false, "kinetic_energy": "F 84%"}, {"frequency_cm-1": 233, "symmetry": "B2u (∥ b)", "relative_intensity": 3, "raman_active": false, "kinetic_energy": "F 71%, Mo 28%"}, {"frequency_cm-1": 238, "symmetry": "B1g", "relative_intensity": null, "raman_active": true, "kinetic_energy": "F 86%"}, {"frequency_cm-1": 238, "symmetry": "B3u (∥ a)", "relative_intensity": 2, "raman_active": false, "kinetic_energy": "F 84%"}, {"frequency_cm-1": 240, "symmetry": "B3g", "relative_intensity": null, "raman_active": true, "kinetic_energy": "F 86%"}, {"frequency_cm-1": 245, "symmetry": "B2g", "relative_intensity": null, "raman_active": true, "kinetic_energy": "F 90%"}, {"frequency_cm-1": 249, "symmetry": "Ag", "relative_intensity": null, "raman_active": true, "kinetic_energy": "F 91%"}, {"frequency_cm-1": 253, "symmetry": "B3g", "relative_intensity": null, "raman_active": true, "kinetic_energy": "F 76%, O 23%"}, {"frequency_cm-1": 254, "symmetry": "Au", "relative_intensity": null, "raman_active": false, "kinetic_energy": "F 78%, O 21%"}, {"frequency_cm-1": 260, "symmetry": "B1u (∥ c)", "relative_intensity": 2, "raman_active": false, "kinetic_energy": "O 55%, F 31%"}, {"frequency_cm-1": 263, "symmetry": "B2g", "relative_intensity": null, "raman_active": true, "kinetic_energy": "O 54%, F 30%, Mo 15%"}, {"frequency_cm-1": 281, "symmetry": "B1g", "relative_intensity": null, "raman_active": true, "kinetic_energy": "F 93%"}, {"frequency_cm-1": 288, "symmetry": "B2u (∥ b)", "relative_intensity": 18, "raman_active": false, "kinetic_energy": "F 82%, Mo 17%"}, {"frequency_cm-1": 301, "symmetry": "Ag", "relative_intensity": null, "raman_active": true, "kinetic_energy": "F 75%, Mo 23%"}, {"frequency_cm-1": 322, "symmetry": "B3u (∥ a)", "relative_intensity": 0, "raman_active": false, "kinetic_energy": "F 86%"}, {"frequency_cm-1": 339, "symmetry": "Au", "relative_intensity": null, "raman_active": false, "kinetic_energy": "F 57%, Mo 31%"}, {"frequency_cm-1": 350, "symmetry": "B3g", "relative_intensity": null, "raman_active": true, "kinetic_energy": "F 45%, Mo 38%, O 16%"}, {"frequency_cm-1": 370, "symmetry": "B2u (∥ b)", "relative_intensity": 0, "raman_active": false, "kinetic_energy": "O 81%, F 16%"}, {"frequency_cm-1": 371, "symmetry": "B1g", "relative_intensity": null, "raman_active": true, "kinetic_energy": "O 79%, F 17%"}, {"frequency_cm-1": 408, "symmetry": "B1u (∥ c)", "relative_intensity": 51, "raman_active": false, "kinetic_energy": "F 88%", "motion": "stretches Mo–F"}, {"frequency_cm-1": 437, "symmetry": "B2g", "relative_intensity": null, "raman_active": true, "kinetic_energy": "F 89%", "motion": "stretches Mo–F"}, {"frequency_cm-1": 438, "symmetry": "Ag", "relative_intensity": null, "raman_active": true, "kinetic_energy": "F 86%", "motion": "stretches Mo–F"}, {"frequency_cm-1": 442, "symmetry": "B1g", "relative_intensity": null, "raman_active": true, "kinetic_energy": "F 87%", "motion": "stretches Mo–F"}, {"frequency_cm-1": 448, "symmetry": "Au", "relative_intensity": null, "raman_active": false, "kinetic_energy": "F 49%, Mo 36%", "motion": "stretches Mo–F"}, {"frequency_cm-1": 450, "symmetry": "B3u (∥ a)", "relative_intensity": 3, "raman_active": false, "kinetic_energy": "F 80%, O 19%", "motion": "stretches Mo–F"}, {"frequency_cm-1": 454, "symmetry": "B2u (∥ b)", "relative_intensity": 33, "raman_active": false, "kinetic_energy": "F 84%, Mo 16%", "motion": "stretches Mo–F"}, {"frequency_cm-1": 460, "symmetry": "B2u (∥ b)", "relative_intensity": 17, "raman_active": false, "kinetic_energy": "F 90%", "motion": "stretches Mo–F"}, {"frequency_cm-1": 466, "symmetry": "B3g", "relative_intensity": null, "raman_active": true, "kinetic_energy": "F 61%, Mo 29%", "motion": "stretches Mo–F"}, {"frequency_cm-1": 482, "symmetry": "Ag", "relative_intensity": null, "raman_active": true, "kinetic_energy": "O 66%, Mo 25%"}, {"frequency_cm-1": 486, "symmetry": "B3u (∥ a)", "relative_intensity": 34, "raman_active": false, "kinetic_energy": "O 57%, Mo 26%, F 18%"}, {"frequency_cm-1": 491, "symmetry": "B1g", "relative_intensity": null, "raman_active": true, "kinetic_energy": "F 90%", "motion": "stretches Mo–F"}, {"frequency_cm-1": 504, "symmetry": "B2u (∥ b)", "relative_intensity": 18, "raman_active": false, "kinetic_energy": "F 78%, Mo 19%", "motion": "stretches Mo–F"}, {"frequency_cm-1": 510, "symmetry": "Ag", "relative_intensity": null, "raman_active": true, "kinetic_energy": "F 73%, Mo 25%", "motion": "stretches Mo–F"}, {"frequency_cm-1": 513, "symmetry": "B3u (∥ a)", "relative_intensity": 15, "raman_active": false, "kinetic_energy": "F 69%, Mo 28%", "motion": "stretches Mo–F"}, {"frequency_cm-1": 544, "symmetry": "B3u (∥ a)", "relative_intensity": 16, "raman_active": false, "kinetic_energy": "F 88%", "motion": "stretches Mo–F"}, {"frequency_cm-1": 549, "symmetry": "Ag", "relative_intensity": null, "raman_active": true, "kinetic_energy": "F 88%", "motion": "stretches Mo–F"}, {"frequency_cm-1": 566, "symmetry": "B1g", "relative_intensity": null, "raman_active": true, "kinetic_energy": "F 71%, Mo 24%", "motion": "stretches Mo–F"}, {"frequency_cm-1": 651, "symmetry": "B1u (∥ c)", "relative_intensity": 100, "raman_active": false, "kinetic_energy": "O 92%", "motion": "stretches Mo–O"}, {"frequency_cm-1": 651, "symmetry": "B2g", "relative_intensity": null, "raman_active": true, "kinetic_energy": "O 92%", "motion": "stretches Mo–O"}, {"frequency_cm-1": 686, "symmetry": "B2u (∥ b)", "relative_intensity": 1, "raman_active": false, "kinetic_energy": "O 95%", "motion": "stretches Mo–O"}, {"frequency_cm-1": 688, "symmetry": "B1g", "relative_intensity": null, "raman_active": true, "kinetic_energy": "O 95%", "motion": "stretches Mo–O"}]}, "structure": {"cell": {"a": 5.198, "b": 14.048, "c": 5.72}, "sites": [["Ba", "4d", 0.2401, 0.0917, 0.25], ["Mo", "4d", 0.1889, 0.8246, 0.25], ["O", "4c", 0.9493, 0.25, 0], ["F", "4d", 0.1135, 0.4181, 0.25], ["F", "4d", 0.4817, 0.2509, 0.25], ["F", "8e", 0.3329, 0.5796, 0.5173]], "relaxed_in": "r²SCAN+U (U = 2.7 eV on Mo)", "starting_structure": "a guess, made by putting other elements into another crystal's structure, and relaxing or resizing it with learned potentials"}, "ground_state": {"method": "r²SCAN+U", "program": "dft", "energy_above_hull_meV_per_atom": 0, "magnetic_order": "ferromagnetic", "kind_of_order_is_decided_in_this_method": false}, "notes_on_the_results": {"notes": ["The Born charges, as means over directions and each element's atoms, are 2.81 for Ba, 3.74 for Mo, −1.56 for O and −1.25 for F. A line's dipole needn't follow from the mean Born charges, since their principal values run from −3.12 to −0.50 for O and from −2.35 to −0.58 for F.", "The remaining notes are on the crystal's structure and ground state.", "The magnetic order is undecided, since the lowest states are too close to rank with confidence."]}, "run_times": {"this_property": ["r²SCAN+U finite-difference Γ-point phonons with their ground state, 2 runs (28 atoms, spin-polarised): 12 min (60 k-points) and 75 min (240 k-points) on 16 vCPUs (Intel Xeon).", "r²SCAN+U single point with Berry-phase polarisation, 26 runs (28 atoms, 147 k-points, spin-polarised): 33 s to 4.5 min each on 16 vCPUs, summing to 53 min.", "HSE06 single point (28 atoms, 24 k-points, spin-polarised): 9.3 min on 16 vCPUs (Intel Xeon).", "HSE06 DFPT permittivity and Born charges with their ground state (28 atoms, 24 k-points, further k-points of its own for the field's response, spin-polarised): 23 min on 32 vCPUs (Intel Xeon).", "Together these used 52 vCPU-hours."]}}